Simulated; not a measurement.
{"formula": "Y3Zr3NiTe2", "space_group": "P-62m", "property": "optical response and colour of a metal", "method": {"name": "r²SCAN", "program": "dft", "known_error": "In our tests on 21 metals, its reflectance near 633 nm missed the measured one by 4 percentage points in the median, but by 19 to 28 in copper, TiN and AuAl₂, and in an earlier test by 38 in VN."}, "notes": ["The spectrum is that of independent particles, without local fields or spin–orbit coupling. The free electrons' damping isn't calculated, but taken as 0.1 eV. The transitions between bands are smeared by 0.1 eV, and their lifetimes, which would smooth peaks and dips, are left out.", "A reflectance is a flat surface's at normal incidence, and the colour is that of its mirror reflection in daylight. They and ε are means over polarisations. The film is free-standing and has that mean ε, and the sunlight is AM1.5G. The sphere is far smaller than the wavelength, and a value for a range is a mean over photon energy. The dip is the lowest clear local minimum from 390 to 750 nm, and its place is only rough.", "The lowest plasmon is taken as the first energy at which ε₁ rises through zero with an ε₂ under 2, or under 5 if that zero is sharp. The strongest peak of energy loss can lie far higher. Over 8 eV ε₁ often grazes zero, so the plasmon can be many eV wide, and another zero could have counted. Its energy hasn't been tested against measurement."], "values": {"unscreened_plasma_energy_of_free_electrons_eV": 2.47, "least_unscreened_plasma_energy_over_polarisations_eV": 1.68, "polarisation_of_plasmon_and_onset": "along c", "lowest_plasmon_eV": 16.1, "interband_onset_eV": null, "reflectance_percent": {"450 nm": 43, "550 nm": 41, "633 nm": 51, "650 nm": 51}, "permittivity_at_633_nm": {"ε1": 2.5, "ε2": 18}, "dip_in_reflectance": {"wavelength_nm": 520, "reflectance_percent": 39}, "interband_ε2": {"0.5 eV": 35, "0.75 eV": 29, "1 eV": 32, "1.25 eV": 23, "1.5 eV": 16, "2 eV": 17, "3 eV": 14, "5 eV": 10}, "colour_CIELAB": {"L*": 72, "a*": 8, "b*": 0, "C*": 8}, "sunlight_absorbed_by_an_opaque_piece_percent": 51, "daylight_through_a_10_nm_film_percent": 33, "width_of_hyperbolic_range_eV": 0.0, "absorption_of_a_small_sphere_in_water_um2_per_um3": {"400 to 700 nm": 15, "700 to 1350 nm": 6.2}, "mean_interband_ε2_from_800_to_2500_nm": 27}, "structure": {"cell": {"a": 7.983, "c": 3.94}, "sites": [["Y", "3f", 0.3978, 0, 0], ["Zr", "3g", 0.7755, 0, 0.5], ["Ni", "1a", 0, 0, 0], ["Te", "2d", "1/3", "2/3", 0.5]], "relaxed_in": "r²SCAN", "starting_structure": "a calculated one from the Open Quantum Materials Database"}, "ground_state": {"method": "r²SCAN", "program": "dft", "energy_above_hull_meV_per_atom": 57, "magnetic_order": "none"}, "notes_on_the_results": {"notes": ["The free electrons' plasma energy is 2.47 eV (1.7 across c and 3.6 along c). The plasmon is given for light polarised along c, where the crystal conducts best. That polarisation's ε₁ first rises through zero at 0.88 eV, but with an ε₂ of 24 that is too damped to count as a plasmon. The lowest zero that is sharp, or has little loss, is the plasmon at 16.10 eV.", "Up to 8 eV, the mean ε₂ of the transitions between bands has local peaks of 15 at 2.9 eV, 12 at 4.2 eV and 11 at 5.1 eV. For light polarised along c, the ε₂ of the transitions between bands is already over 1 at 0.3 eV, the lowest energy that is looked at, so no onset is given. A clear window, in which it stays under 1 just above the plasmon, is looked for only where the plasmon lies under 5 eV.", "At 633 nm, by axis, ε is 4.8 + 20i across c and −2.2 + 15i along c.", "Between 0.5 and 5 eV, a small sphere of it in water absorbs with its most prominent peak at 4.60 eV, where its cross-section for each volume is 54 μm² per μm³ and ε is −0.87 + 7.4i for the polarisation that absorbs most. The sphere's plasmon needs ε₁ near −3.5 and a small ε₂.", "From 0.3 eV, the lowest energy that is looked at, to 0.87 eV, ε₁ is negative for one polarisation and positive for another, and that is the widest of several such stretches. But to count as hyperbolic it has to be larger in size than ε₂ in both, and no such range is 0.05 eV wide. Within that stretch it comes nearest at 0.39 eV, where ε is 21 + 34i across c and −34 + 53i along c."]}, "run_times": {"this_property": ["r²SCAN single point with independent-particle optics (9 atoms, 396 k-points, 158 bands, k·p interpolation between the k-points): 2.2 min on 4 vCPUs (AMD EPYC)."]}}